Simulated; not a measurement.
{"formula": "K2Hg2IrO6", "space_group": "C2/m", "property": "refractive index and optical absorption", "method": {"name": "r²SCAN by independent particles, moved to HSE06's gap, without excitons, local fields, phonons or spin–orbit coupling", "program": "dft", "known_error": "We have no test on magnets, and in our tests on 54 other crystals with direct gaps over 1.2 eV, it missed the refractive index measured below the gap by 3% on average."}, "notes": ["Spin–orbit coupling, which is left out, may change the gap and this spectrum.", "The onsets share the error of HSE06's gap. In our one test on a magnet of a 4d or 5d metal HSE06's gap was about 2 eV wider than the measured one, and in 44 magnetic insulators of 3d metals it missed by 0.7 eV on average.", "The remaining notes are on the crystal's structure and ground state.", "With spin–orbit coupling a gap in r²SCAN is usually too narrow, so it needn't be nearer the real one than the gap without.", "The magnetic orders were compared without spin–orbit coupling, which is strong on Ir, and can change which is lowest.", "r²SCAN can choose the wrong magnetic order, or give one to a crystal that really has none."], "caution": "Some of these results are doubtful; see the notes after them.", "values": {"refractive_index_at_long_wavelengths": 2.17, "electronic_permittivity": 4.73, "refractive_index_at_589_nm": 2.96, "refractive_index_at_589_nm_by_polarisation": {"along b": 2.14, "perpendicular to the bc plane": 2.23, "along c": 4.09}, "birefringence_at_long_wavelengths": 0.625, "birefringence_at_589_nm": 1.953, "abbe_number": null, "onset_of_direct_absorption_at_1_per_μm_eV": 2.11, "onset_above_band_gap_eV": 0.02, "onset_of_direct_absorption_at_10_per_μm_eV": 2.14, "direct_absorption_at_589_nm_per_μm": 0, "efficiency_of_an_ideal_solar_cell_0.5_μm_thick_by_direct_absorption_percent": 17.3}, "structure": {"cell": {"a": 6.453, "b": 11.115, "c": 5.862, "beta": 92.29}, "sites": [["K", "4g", 0, 0.3408, 0], ["Hg", "4h", 0, 0.1362, 0.5], ["Ir", "2a", 0, 0, 0], ["O", "4i", 0.2283, 0, 0.8148], ["O", "8j", 0.1287, 0.1286, 0.1931]], "relaxed_in": "r²SCAN", "starting_structure": "a calculated one from the Alexandria database"}, "ground_state": {"method": "r²SCAN", "program": "dft", "energy_above_hull_meV_per_atom": 36, "magnetic_order": "antiferromagnetic"}, "notes_on_the_results": {"notes": ["Every transition is moved up by 1.23 eV, which makes the least direct gap 2.11 eV, as in HSE06. The band gap in HSE06 is 2.08 eV, and without phonons nothing is absorbed between the two.", "The transition across r²SCAN's least direct gap is forbidden or nearly so: its Kane energy 2|p|²/m is under 0.01 eV. No transition at that point up to 3.0 eV higher has a mean Kane energy of 1 eV. But absorption is strong just above that gap, so the transition across the least direct gap doesn't describe the edge.", "The polarisations' onsets lie close together: their spread, from where one reaches 1 per μm to where all do, is 0.07 eV.", "Up to 9 eV, the mean ε₂, smoothed by 0.1 eV, has 5 peaks, of which the lowest in energy and the most prominent are 2.5 at 2.2 eV, 2.1 at 3.0 eV, 11 at 3.6 eV and 3.8 at 7.5 eV.", "The mean index doesn't rise from 656 nm to 486, where it is 2.45 and 2.00, so it has no Abbe number.", "Sunlight (AM1.5G) offers 12.8 mA/cm² above the band gap of 2.08 eV, of which a film 500 nm thick on a mirror, with no reflection at its front, absorbs 10.5. With only the radiative loss of a perfect absorber with that gap, a film's efficiency would be 17.3%. That is as uncertain as the absorption near the edge.", "The shift exceeds the gap that it corrects, so the strength of the absorption near the edge is uncertain. Where that absorption is strong, the index is uncertain too, even at long wavelengths. In a magnet one shift for all transitions is crude, and those within an ion's own shell, which colour many such crystals, are missing. If p, d or f levels of Hg and Ir form a band edge, spin–orbit coupling mixes them, which can brighten a weak or forbidden transition, though not one that parity forbids.", "The remaining notes are on the crystal's structure and ground state.", "Without a U, the gap in r²SCAN of a compound with moments on an open d shell can be several times too narrow."]}, "run_times": {"this_property": ["HSE06 single point with band energies (22 atoms, 18 k-points, bands at 5 k-points, spin-polarised): 1.7 min on 16 vCPUs (Intel Xeon).", "r²SCAN single point with independent-particle optics (22 atoms, 96 k-points, 48-point k-mesh for the optics, 203 bands, k·p interpolation between the k-points, spin-polarised): 2.7 min on 16 vCPUs (AMD EPYC).", "r²SCAN single point with independent-particle optics (22 atoms, 96 k-points, 1 k-point for the optics, 41 empty bands, spin-polarised): 42 s on 16 vCPUs (Intel Xeon).", "Together these used 81 vCPU-minutes."]}}